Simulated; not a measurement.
{"formula": "Ba3In(BO3)3", "space_group": "R-3", "property": "refractive index and optical absorption", "method": {"name": "r²SCAN by independent particles, moved to HSE06's gap, without excitons, local fields, phonons or spin–orbit coupling", "program": "dft", "known_error": "In our tests on 54 crystals with direct gaps over 1.2 eV, it missed the refractive index measured below the gap by 3% on average, while Abbe numbers were about a quarter too high, and absorption near the edge was often only half the measured."}, "notes": ["The remaining notes are on the crystal's structure and ground state.", "The gap in r²SCAN is typically 20 to 30% too narrow, by our tests."], "values": {"refractive_index_at_long_wavelengths": 1.77, "electronic_permittivity": 3.13, "refractive_index_at_589_nm": 1.79, "birefringence_at_long_wavelengths": 0.007, "birefringence_at_589_nm": 0.008, "abbe_number": 56, "onset_of_direct_absorption_at_1_per_μm_eV": 6.12, "onset_above_band_gap_eV": 0.65, "onset_of_direct_absorption_at_10_per_μm_eV": 6.4, "direct_absorption_at_589_nm_per_μm": 0, "efficiency_of_an_ideal_solar_cell_0.5_μm_thick_by_direct_absorption_percent": 0.0}, "structure": {"cell": {"a": 12.781, "c": 9.401}, "sites": [["Ba", "18f", 0.0388, 0.4701, 0.3055], ["In", "3a", 0, 0, 0], ["In", "3b", 0, 0, 0.5], ["B", "18f", 0.0553, 0.1864, 0.235], ["O", "18f", 0.0114, 0.2579, 0.1866], ["O", "18f", 0.032, 0.8834, 0.1451], ["O", "18f", 0.0496, 0.1621, 0.3799]], "relaxed_in": "r²SCAN", "starting_structure": "a calculated one from the Materials Project"}, "ground_state": {"method": "r²SCAN", "program": "dft", "energy_above_hull_meV_per_atom": 0, "magnetic_order": "none"}, "notes_on_the_results": {"notes": ["Every transition is moved up by 1.11 eV, which makes the least direct gap 5.62 eV, as in HSE06. The band gap in HSE06 is 5.46 eV, and without phonons nothing is absorbed between the two.", "The transition across r²SCAN's least direct gap, at Γ, is weak: its Kane energy 2|p|²/m is 0.01 eV, as a mean over polarisations (0.02 across c and 0.00 along c). That is summed over the 4 transitions within about 0.03 eV of the lowest. The first transition at that point whose mean Kane energy is 1 eV or more lies 0.63 eV higher.", "Direct absorption that is under 1 per μm, but can still matter in a thick piece, begins at the least direct gap of 5.62 eV.", "Some polarisation reaches 1 per μm at 6.08 eV, and at 6.45 eV all of them do, a spread of 0.38 eV. By axis, it is first reached at 6.45 eV across c and 6.08 eV along c.", "Up to 13 eV, the mean ε₂, smoothed, has a peak of 4.0 at 10.4 eV.", "The onsets share the error of HSE06's gap. In our tests on crystals other than halides to which it gave 4 to 6 eV, HSE06 missed 14 measured band gaps by 0.4 eV on average, nearly always too narrow, and 28 edges of absorption by as much, either way."]}, "run_times": {"this_property": ["HSE06 single point with band energies (32 atoms, 3×3×3 k-mesh, bands at 1 k-point): 42 s on 16 vCPUs (AMD EPYC).", "r²SCAN single point with independent-particle optics, 2 runs (32 atoms, 54 k-points): 29 s (1 k-point for the optics, 90 empty bands) and 7.5 min (125 empty bands) on 16 vCPUs (AMD EPYC).", "Together these used 2.3 vCPU-hours."]}}